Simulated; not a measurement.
{"formula": "ReGaSi", "space_group": "P4/nmm", "property": "electronic permittivity and Born charges", "method": {"name": "HSE06 perturbation theory, with the ions held, on the structure from r²SCAN", "program": "dft", "known_error": "In our tests of HSE06 on 19 crystals without moments, the electronic permittivity was typically 2% from the measured one, and at worst 35% too low."}, "notes": ["The indices and the reflectance, at normal incidence, hold well below the gap and above the vibrations, and the polarisability is by Clausius and Mossotti's relation. A single permittivity is a mean over directions, and the single index and the reflectance follow from the mean electronic permittivity. The principal indices are listed lowest first, and the birefringence is their spread.", "Tensors have x along a and y in the plane of a and b, and a Born tensor is that of the atom at its site's listed position, with a row for each direction of the field.", "The structure's stability wasn't tested in HSE06.", "The values leave out spin–orbit coupling.", "The remaining notes are on the crystal's structure and ground state.", "In an intermetallic compound, boride, carbide or silicide of a transition metal, the gap in r²SCAN can be too wide as well as too narrow."], "caution": "Some of these results are doubtful; see the notes after them.", "values": {"electronic_permittivity": 17.8, "refractive_index": 4.22, "principal_refractive_indices": [4.119, 4.119, 4.404], "birefringence": 0.285, "reflectance_below_the_gap": 0.38, "electronic_polarisability_Å3_per_formula_unit": 8.27, "electronic_permittivity_tensor": [[17.0, 0, 0], [0, 17.0, 0], [0, 0, 19.4]], "born_charges_e": [{"site": "Re", "mean": -7.35, "tensor": [[-7.59, 0, 0], [0, -7.59, 0], [0, 0, -6.86]]}, {"site": "Ga", "mean": 3.25, "tensor": [[3.45, 0, 0], [0, 3.45, 0], [0, 0, 2.86]]}, {"site": "Si", "mean": 4.1, "tensor": [[4.15, 0, 0], [0, 4.15, 0], [0, 0, 4.0]]}]}, "structure": {"origin_choice": 2, "cell": {"a": 3.189, "c": 8.026}, "sites": [["Re", "2c", 0.25, 0.25, 0.2299], ["Ga", "2c", 0.25, 0.25, 0.5858], ["Si", "2c", 0.25, 0.25, 0.9151]], "relaxed_in": "r²SCAN", "starting_structure": "a calculated one from the Materials Cloud three-dimensional crystals database, as copied in the data set Massive Atomic Diversity"}, "ground_state": {"method": "r²SCAN", "program": "dft", "energy_above_hull_meV_per_atom": 0, "magnetic_order": "none"}, "notes_on_the_results": {"notes": ["Where the gap without exact exchange is narrow or closed, as it is here, HSE06's electronic permittivity can be far off."]}, "run_times": {"this_property": ["HSE06 single point (6 atoms, 100 k-points): 12 s on 16 vCPUs (Intel Xeon).", "HSE06 DFPT permittivity and Born charges with their ground state (6 atoms, 100 k-points, 864-point k-mesh for the field's response in a reduced basis, 2,592-point k-mesh for the sum of the electric susceptibility, 32-point k-mesh for the exact exchange in that response): 12 min on 16 vCPUs (Intel Xeon).", "Together these used 3.2 vCPU-hours."]}}